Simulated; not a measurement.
{"formula": "Ag2BeSiS4", "space_group": "I-4", "property": "Seebeck coefficient against doping and temperature", "of": {"carriers": "holes"}, "method": {"name": "Boltzmann equation at a constant relaxation time, on r²SCAN's bands with spin–orbit coupling", "program": "The DFT code and BoltzTraP2 26.3.1"}, "notes": ["BoltzTraP2 interpolated the bands from 228 k-points that symmetry leaves distinct, and misses further points near the edges by about 2 meV.", "Each mass is that of one parabolic band with as many holes and the same conductivity or Seebeck coefficient.", "The values without an axis are for grains of all orientations side by side.", "While one sign of carrier conducts, the coefficient depends on how the relaxation time changes with energy, and not on its length. The second set of values has scattering in proportion to the density of states, which in doped crystals missed measurements by more, nearly always falling short, and sometimes had the wrong sign.", "Doping only moves the Fermi level in the static crystal's bands, which is crude at 10²¹ per cm³. Phonon drag and polarons are left out, and whether the crystal can be so doped or so heated isn't calculated.", "The remaining notes are on the crystal's structure and ground state.", "r²SCAN puts Cu's and Ag's filled d levels too high, so such a compound's gap is typically 0.6 to 1.1 eV too narrow, and can close."], "caution": "Some of these results are doubtful; see the notes after them.", "structure": {"cell": {"a": 5.63, "c": 9.646}, "sites": [["Ag", "2a", 0, 0, 0], ["Ag", "2c", 0, 0.5, 0.25], ["Be", "2b", 0, 0, 0.5], ["Si", "2d", 0, 0.5, 0.75], ["S", "8g", 0.1858, 0.25, 0.6232]], "relaxed_in": "r²SCAN", "starting_structure": "a calculated one from the Alexandria database"}, "values": {"net_doping_per_cm3": [1e+18, 1e+19, 1e+20, 1e+21], "seebeck_coefficient_microvolt_per_K": {"300 K": [650, 453, 265, 124], "600 K": [766, 568, 371, 186], "900 K": [811, 613, 415, 220]}, "seebeck_coefficient_with_scattering_by_density_of_states_microvolt_per_K": {"300 K": [548, 351, 165, 41], "600 K": [674, 476, 282, 116], "900 K": [746, 547, 351, 168]}, "seebeck_coefficient_by_axis_microvolt_per_K": {"a": {"300 K": [655, 458, 270, 125], "600 K": [767, 569, 372, 186], "900 K": [811, 612, 414, 219]}, "c": {"300 K": [626, 428, 240, 113], "600 K": [758, 559, 364, 188], "900 K": [812, 614, 416, 225]}}, "conductivity_over_relaxation_time_1e18_per_ohm_m_s": {"300 K": [0.022, 0.22, 2.1, 16], "600 K": [0.015, 0.15, 1.5, 13], "900 K": [0.012, 0.12, 1.2, 11]}, "conductivity_over_relaxation_time_by_axis_1e18_per_ohm_m_s": {"a": {"300 K": [0.026, 0.26, 2.5, 21], "600 K": [0.019, 0.19, 1.9, 17], "900 K": [0.015, 0.15, 1.5, 14]}, "c": {"300 K": [0.012, 0.12, 1.1, 7.3], "600 K": [0.0074, 0.074, 0.73, 6.2], "900 K": [0.0058, 0.058, 0.57, 5.3]}}, "fermi_level_below_the_valence_band_top_eV": {"300 K": [-0.12, -0.06, 0.0, 0.09], "600 K": [-0.33, -0.21, -0.09, 0.05], "900 K": [-0.55, -0.37, -0.19, 0.0]}, "conductivity_mass_in_electron_masses": {"300 K": [1.3, 1.3, 1.4, 1.7], "600 K": [1.8, 1.8, 1.9, 2.1], "900 K": [2.3, 2.3, 2.4, 2.5]}, "seebeck_mass_in_electron_masses": {"300 K": [3.4, 3.4, 3.6, 4.7], "600 K": [4.1, 4.1, 4.2, 4.3], "900 K": [3.9, 3.9, 3.9, 3.8]}, "highest_power_factor_over_relaxation_time_1e10_W_per_m_K2_s": {"300 K": 25, "600 K": 47, "900 K": 54}, "doping_at_that_power_factor_per_cm3": {"300 K": 1e+21, "600 K": 1e+21, "900 K": 1e+21}, "seebeck_coefficient_at_that_power_factor_microvolt_per_K": {"300 K": 124, "600 K": 186, "900 K": 220}, "gap_of_these_bands_eV": 2.68}, "ground_state": {"method": "r²SCAN", "program": "dft", "energy_above_hull_meV_per_atom": 0, "magnetic_order": "none"}, "notes_on_the_results": {"notes": ["The bands have a gap of 2.68 eV, against a gap of 2.70 eV without spin–orbit coupling.", "Within 0.3 eV of their top, the valence bands have maxima at a point near k = (0.62, 0.04, 0.01) (4 valleys) and at Γ (one valley, 0.15 eV lower). Here k is in the reciprocal axes of the conventional cell. Valleys with a barrier of under 15 meV between them count as one.", "The highest power factor is sought among the dopings of 10¹⁷ to 10²¹ per cm³ that give the coefficient the carriers' own sign, and leave the Fermi level within 0.5 eV of the gap. At 300, 600 and 900 K it is still rising at one of those limits."], "on_the_method": {"known_error": "In our only tests with gaps over 1 eV in r²SCAN, on three oxides and TiCoSb, whose gaps reach 2.2 eV, it fell short of all 14 measured coefficients, typically by a third."}}, "run_times": {"this_property": ["r²SCAN+SOC single point with band energies, 3 runs (8 atoms, 4×4×4 k-mesh): from 10 s (bands at 37 k-points) to 29 s (bands at 192 k-points) on 16 vCPUs (AMD EPYC), summing to 51 s.", "BoltzTraP2, band interpolation and Boltzmann transport (8 atoms, 14 bands, 228 irreducible k-points): 6 s on 4 vCPUs (AMD EPYC).", "BoltzTraP2, band interpolation and search for valleys (8 atoms, 14 bands, 228 irreducible k-points): 4 s on 4 vCPUs (AMD EPYC).", "Together these used 14 vCPU-minutes."]}}